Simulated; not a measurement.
{"formula": "HgBeS2", "space_group": "Pna2_1", "property": "point defect", "of": {"defect": "Co on Hg's site"}, "method": {"name": "HSE06 supercell at one k-point, with the atoms held where r²SCAN left them after a search in PBEsol, and corrected for its size", "program": "VASP 6.6.1, with our DFT code for the band gap and the permittivities, and pydefect 0.10.1 for the correction", "known_error": "Twelve levels of V to Ni in five semiconductors, none an oxide or halide, lay 0.2 eV too near the valence band on average and up to 0.75."}, "notes": ["Charges from +3 to −3 were calculated, in a supercell of 64 atoms whose images lie 11.8 Å apart. There, at one mean-value k-point, away from Γ, VASP relaxed 42 defect structures with PBEsol, and then, with r²SCAN, the best at each charge that the defect held. A relaxation stops, often at its first step in the second functional, once it is predicted to gain under 4 meV more in the first or 8 meV in the second, and that gain is counted. One that runs out of steps may have up to 50 meV left. The size correction (after Kumagai and Oba) uses a static permittivity of 12.7 to 13.5 by axis.", "VASP then ran HSE06 on six of the defect's structures and on the perfect cell, with the atoms held. Those are the states that were stable in r²SCAN or might become so, with any other spin that lay lowest in PBEsol but that neither of the two could hold, and the hybrid hasn't tested any other charge. The valence-band top is the perfect cell's highest level, moved by r²SCAN's step from its k-point to the true top, and the gap of 2.6 eV is HSE06's by our DFT code. These values leave out spin–orbit coupling, which hardly changes the ground state's gap.", "Where Co has a partly filled d or f shell, its levels are less sure, since its structures and spins come from semilocal functionals, and a hybrid too can misplace such a shell.", "Only the nearest neighbours are listed, so longer bonds may be left out.", "The remaining notes are on the crystal's structure and ground state.", "The gap in r²SCAN is typically 20 to 30% too narrow, by our tests."], "caution": "Some of these results are doubtful; see the notes after them.", "values": {"host_band_gap_eV": 2.58, "stable_charges": [0], "transition_levels": []}, "structure": {"cell": {"a": 6.446, "b": 7.65, "c": 6.249}, "sites": [["Hg", "4a", 0.0867, 0.1249, 0], ["Be", "4a", 0.0701, 0.6254, 0.0065], ["S", "4a", 0.0507, 0.5936, 0.6683], ["S", "4a", 0.1122, 0.1553, 0.5956]], "relaxed_in": "r²SCAN", "starting_structure": "a calculated one from the Alexandria database"}, "ground_state": {"method": "r²SCAN", "program": "our DFT code", "energy_above_hull_meV_per_atom": 44, "magnetic_order": "none"}, "notes_on_the_results": {"notes": ["The defect is neutral at every Fermi level, with no level found in the gap. No positive state was found to be stable in the gap (though the crossing (+2/0) lies only 0.37 eV inside the valence band). No negative state was found to be stable in the gap (though the crossing (0/−1) lies only 0.15 eV inside the conduction band).", "Counting from the valence-band top, the study from r²SCAN's energies, in the same gap, has (+1/0) at 0.18 eV; (0/−1) at 2.44 eV.", "At a charge of 0, with three unpaired electrons and 93% of the atoms' spin on one Co, it has 4 S at 2.33 to 2.38 Å, where Hg had 4 S at 2.54 to 2.57 Å.", "In HSE06 some of the charge is in a band at a charge of +3 and +1, so those are left out.", "HSE06 often makes so wide a gap too narrow, by a few tenths of an eV or, in the widest, by over 2 eV, so levels may lie further from one edge or both than is given, and one just inside the true gap may be missed."]}, "run_times": {"this_property": ["Our DFT code, r²SCAN single point (16 atoms, 36 k-points): 13 s on 4 vCPUs (AMD EPYC).", "Our DFT code, HSE06 single point (16 atoms, 36 k-points): 59 s on 16 vCPUs (AMD EPYC).", "Our DFT code, r²SCAN single point with band energies (16 atoms, 64 k-points, bands at 4 k-points): 16 s on 4 vCPUs (AMD EPYC).", "Our DFT code, r²SCAN DFPT Γ-point phonons, permittivity and Born charges with their ground state (16 atoms, 54 k-points, further k-points of its own for the field's response): 54 s on 16 vCPUs (AMD EPYC).", "pydefect, finite-size charge corrections, 53 runs: 2 to 3 s each on 4 vCPUs, summing to 1.9 min.", "Its runs, timed or not, include those on the perfect crystal, and the semilocal search for the defect's structures."]}}